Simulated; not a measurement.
{"formula": "K2LiAlF6", "space_group": "Fm-3m", "property": "relaxed structure and formation energy", "method": {"name": "r²SCAN", "program": "dft", "known_error": "On oxides and halides in our tests, it missed measured formation enthalpies by 0.07 eV per atom and volumes by 1% on average. Its competing phases and elements may have used any of our builds. Put on one zero, their energies agreed within 0.13 meV per atom in nine of ten, but about one magnetic run in fifty ended in another state."}, "notes": ["A learned potential took the relaxation's first steps, and DFT finished it. No distortion of lower symmetry was looked for, except any that an order of spins or orbitals brings, so the crystal may be unstable against one.", "The hull is built from a list of measured and predicted phases of these elements, in the same method. Most of those were relaxed by a learned potential and then loosely by DFT, which in a few left the potential's cell as it was.", "The formation energy is relative to bcc K, bcc Li, fcc Al and F₂ molecules.", "The gap of a halide in r²SCAN is typically 25 to 35% too narrow, by our tests."], "values": {"formation_energy_eV_per_atom": -3.493, "energy_above_hull_meV_per_atom": 0, "cohesive_energy_eV_per_atom": 4.71, "band_gap_eV": 8.89, "gap_is_direct": true, "least_direct_gap_eV": 8.89, "density_g_per_cm3": 3.15, "volume_Å3_per_atom": 11.94, "magnetic_order": "none", "dimensions_of_bonding": 3, "is_polar": false, "nearest_neighbours_Å": {"Al–F": 1.82, "Li–F": 2.09, "K–F": 2.77}, "neighbours": {"K": "12 F at 2.77 Å [KF₁₂ cuboctahedron]", "Li": "6 F at 2.09 Å [LiF₆ octahedron]", "Al": "6 F at 1.82 Å [AlF₆ octahedron]", "F": "1 Al at 1.82 Å, 1 Li at 2.09 Å and 4 K at 2.77 Å"}, "shortest_distances_of_other_pairs_Å": {"K–Li": 3.38, "K–Al": 3.38, "K–K": 3.91, "Li–Al": 3.91}, "lowest_mixture_of_other_formulas": [{"formula": "K2AlF5", "space_group": "Pnma", "share_of_atoms": 0.8, "formation_energy_eV_per_atom": -3.531, "structure_is_by_analogy": true}, {"formula": "LiF", "space_group": "Fm-3m", "share_of_atoms": 0.2, "formation_energy_eV_per_atom": -3.171, "structure_is_from": "the Materials Project"}], "energy_above_that_mixture_meV_per_atom": -34}, "measured": ["Measured at an unlisted temperature: a = 7.842 Å (Graulich et al., Zeitschrift für anorganische und allgemeine Chemie, 1998; COD 6000427). The relaxed volume is 1.0% smaller. In the measured cell, the relaxed fractional coordinates put every atom within 0.02 Å of its measured place.", "Measured on K2LiAlF6 (high-temperature form, P3m1): density 2.998 g/cm³ (single crystal, X-ray density, X-ray diffraction).", "Measured on K2LiAlF6 (high-temperature form, P3m1): density 2.996 g/cm³ (single crystal, directly measured density).", "Measured: volume 12.06 Å³/atom (diffraction)."], "structure": {"cell": {"a": 7.816}, "sites": [["K", "8c", 0.25, 0.25, 0.25], ["Li", "4a", 0, 0, 0], ["Al", "4b", 0.5, 0.5, 0.5], ["F", "24e", 0.2671, 0, 0]], "relaxed_in": "r²SCAN", "before_relaxation": {"source": "a measured one from the Crystallography Open Database", "space_group": "Fm-3m", "cell": {"a": 7.842}, "sites": [["K", "8c", 0.25, 0.25, 0.25], ["Li", "4a", 0, 0, 0], ["Al", "4b", 0.5, 0.5, 0.5], ["F", "24e", 0.2689, 0, 0]]}}, "notes_on_the_results": {"notes": ["Through its 6 F, Li shares corners with 6 Al. Through its 6 F, Al shares corners with 6 Li. That count leaves out K.", "Another structure of this formula, a measured one (COD 2311021) in space group P-3m1, lies 2 meV per atom above the crystal, which counts as a tie, and its volume is about 2% larger.", "The relaxed crystal is itself among the listed phases, one from the Materials Project, and the Materials Project or the COD lists a sample in its space group.", "No moments survive from a start with parallel spins.", "The band gap is direct, at Γ."]}, "run_times": {"relaxation_and_ground_state": ["r²SCAN single point, 2 runs (10 atoms): 3 s (7×7×7 k-mesh) and 6 s (4×4×4 k-mesh, spin-polarised) on 4 vCPUs (AMD EPYC).", "r²SCAN relaxation (10 atoms, 4×4×4 k-mesh, 5 steps): 5 s on 4 vCPUs (AMD EPYC).", "r²SCAN single point with band energies, 2 runs (10 atoms, 4×4×4 k-mesh): 3 s (bands at 2 k-points) and 6 s (bands at 32 k-points) on 4 vCPUs (AMD EPYC).", "Together these used 92 vCPU-seconds."]}}